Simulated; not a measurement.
{"formula": "FeIr5Al6", "space_group": "Cmmm", "property": "orbital make-up of the electronic states", "method": {"name": "r²SCAN, with Löwdin's projections of the states", "program": "our DFT code", "known_error": "In our tests on 61 crystals, our DFT code and VASP agreed within 0.05 eV on a centre and 1 point on a share nine times in ten, but another choice of orbitals often changes a share by 10 to 60% of itself, and typically moves a centre by 0.1 eV, or by 0.3 for an early metal's d and 0.7 for a metal's p."}, "notes": ["Our DFT code projects the states on free atoms' orbitals, made orthogonal by Löwdin's method, and our own script averages over energy, so counts and shares are approximate.", "A shell's centre is the mean energy of the middle 80% of its filled states, over all its element's atoms, and its marks are the means around their 10% and 90% points. Its count includes its share of the bonds, so a formally empty shell has one too.", "Energies are from the Fermi level, and states are counted down to −12 eV, or −17 for Al 3p. A shell may have gaps between its marks, so its centre is a mean and needn't be a level. Weight in a distant band can pull a mark far out, and the centre too.", "Densities of states are of both spins, and are converged to about 5%, except beside narrow peaks and in dips. Those at the Fermi level are averaged over about 0.1 eV, so beside a steep edge they take in its tail.", "The rest of the states lies in shells that aren't named, such as most elements' outer s, or in no orbital, as between the atoms. Most metals' empty p shells aren't projected on, so their neighbours' counts and shares take in part of that weight.", "These states are calculated without spin–orbit coupling, which would split Ir 5d."], "values": {"filled_shells": {"Fe 3d": {"electrons_per_atom": 7.2, "centre_eV": -1.42, "lower_mark_eV": -3.7, "upper_mark_eV": -0.8}, "Ir 5d": {"electrons_per_atom": 8.2, "centre_eV": -3.72, "lower_mark_eV": -6.4, "upper_mark_eV": -1.7}, "Al 3p": {"electrons_per_atom": 2.2, "centre_eV": -5.03, "lower_mark_eV": -8.9, "upper_mark_eV": -1.6}}, "states_at_the_fermi_level_per_eV_per_atom": 0.11, "mean_states_per_eV_per_atom_in_ranges_from_the_fermi_level": {"−1.5 to 0 eV": 0.51, "−0.3 to 0 eV": 0.13, "0 to 0.3 eV": 0.1, "0 to 1.5 eV": 0.36}, "shares_at_the_fermi_level_percent": {"Ir 5d": 42, "Al 3p": 25, "Fe 3d": 16, "the rest": 17}, "states_at_the_fermi_level_per_eV_per_atom_of_its_element": {"Fe 3d": 0.22, "Ir 5d": 0.11, "Al 3p": 0.055}}, "structure": {"cell": {"a": 4.198, "b": 12.598, "c": 5.936}, "sites": [["Fe", "2a", 0, 0, 0], ["Ir", "2d", 0, 0, 0.5], ["Ir", "4i", 0, 0.3335, 0], ["Ir", "4j", 0, 0.3322, 0.5], ["Al", "4l", 0, 0.5, 0.2411], ["Al", "8n", 0, 0.1626, 0.2447]], "relaxed_in": "r²SCAN", "starting_structure": "a calculated one from the Alexandria database"}, "ground_state": {"method": "r²SCAN", "program": "our DFT code", "energy_above_hull_meV_per_atom": 0, "magnetic_order": "none"}, "notes_on_the_results": {"notes": ["Within 1.5 eV of the Fermi level the density of states, per eV and atom and averaged over about 0.1 eV, is highest (1.10) at −1.10 eV. It stays above half of that from −1.38 to −0.78 eV. Within 1.5 eV of the Fermi level it is lowest (0.081) at +0.45 eV."]}, "run_times": {"this_property": ["Our DFT code, r²SCAN single point with density of states (12 atoms, 486 k-points, 3,179-point k-mesh for the density of states): 39 s on 16 vCPUs (AMD EPYC)."]}}